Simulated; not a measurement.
{"formula": "WSe2", "space_group": "P6_3/mmc", "property": "point defect", "of": {"defect": "Cu on W's site"}, "method": {"name": "DD-RSH-CAM supercell at one k-point, with the atoms relaxed from where r²SCAN+rVV10 left them after a search in PBEsol, and corrected for its size, with r²SCAN+rVV10's changes of energy in a larger supercell of 114 atoms", "program": "VASP 6.6.1, with our DFT code for the band gap and the permittivities, and pydefect 0.10.1 for the correction", "known_error": "Only four levels of V to Ni in semiconductors were checked, which were 0.5 eV from measured ones on average and up to 1.2; those tests had no larger supercell and no relaxation in the hybrid. This method failed a later check on 3d metals on a host atom's site, though it would have passed without the cases in Ge. It missed 4 of 13 measured levels, and we allowed at most a fifth. With each missed one put at a band edge, it was off by 27% of the gap on average, and a guess of mid-gap by 28%. That leaves out 32 more, which it hadn't settled or hadn't been run for. Of the 8 in hosts other than Ge it missed 1, and was off by 19%, against that guess's 23%."}, "notes": ["Charges from +1 to −4 were calculated, in a supercell of 54 atoms whose images lie 9.9 Å apart. There, at one mean-value k-point, away from Γ, VASP relaxed 33 defect structures with PBEsol, and then, with r²SCAN+rVV10, the best at each charge that the defect held. A relaxation stops, often at its first step in the second functional, once it is predicted to gain under 4 meV more in the first or 8 meV in the second, and that gain is counted. One that runs out of steps may have up to 50 meV left. The size correction (after Kumagai and Oba) uses a static permittivity of 6.4 to 14.6 by axis.", "Where Cu has a partly filled d or f shell, its levels are less sure, since its starting structures and spins come from semilocal functionals, and a hybrid too can misplace such a shell.", "Each charge's spin was chosen at a k-point that splits degenerate levels, and in PBEsol unless another came close there, so a higher one may be the true one. Only the nearest neighbours are listed, so longer bonds may be left out.", "The remaining notes are on the crystal's structure and ground state.", "The gap in r²SCAN+rVV10 is typically 20 to 30% too narrow, by our tests."], "caution": "Some of these results are doubtful; see the notes after them.", "structure": {"cell": {"a": 3.3, "c": 13.149}, "sites": [["W", "2c", "1/3", "2/3", 0.25], ["Se", "4f", "1/3", "2/3", 0.6233]], "relaxed_in": "r²SCAN+rVV10", "starting_structure": "a measured one from the Crystallography Open Database"}, "values": {"host_band_gap_eV": 1.52, "stable_charges": [0, -1, -2], "transition_levels": [{"charges": "0/-1", "above_valence_band_eV": 0.6, "below_conduction_band_eV": 0.92}, {"charges": "-1/-2", "above_valence_band_eV": 1.1, "below_conduction_band_eV": 0.42}], "capture_of_a_carrier": {"charge_before": 0, "captures": "electron", "zero_phonon_line_eV": 0.92, "relaxation_energy_eV": 0.05, "mean_phonon_energy_meV": null, "huang_rhys_factor": null, "classical_barrier_to_nonradiative_capture_eV": null, "emission_peak_if_radiative_eV": 0.86, "emission_width_at_300_K_eV": 0.12}}, "ground_state": {"method": "r²SCAN+rVV10", "program": "our DFT code", "energy_above_hull_meV_per_atom": 0, "magnetic_order": "none"}, "notes_on_the_results": {"notes": ["VASP then relaxed the perfect cell and six of the defect's structures in DD-RSH-CAM, on the same lattice but without dispersion forces. The perfect cell's atoms moved by up to 0.02 Å, which gained 0.21 eV, and the defect's structures were given the same moves beforehand. The valence-band top is the perfect cell's highest level, moved by r²SCAN's step from its k-point to the true top. The gap of 1.52 eV is DD-RSH-CAM's by our DFT code on r²SCAN's structure, plus the 0.02 eV by which relaxing widened it at the cell's k-point. These values leave out spin–orbit coupling, which narrows the ground state's gap by 0.08 eV. DD-RSH-CAM's share of exact exchange falls from 100% at short range to 8% at long range, which is the inverse of the crystal's electronic permittivity, and is half way between at 0.4 Å. Where a band edge is made of d levels whose shell isn't full, DD-RSH-CAM's gap can be far too wide: by 1 to 3 eV in the monoxides from MnO to NiO (Liu et al., 2020, J. Phys.: Condens. Matter 32, 015502). In our tests it is 0.7 eV too wide in TiO₂, whose shell is empty, and in LiCoO₂, whose cobalt has no moment, it is 6.5 eV where HSE06 gives 4.2.", "With r²SCAN+rVV10, VASP also relaxed the states that are stable or nearly so in a larger supercell, of 114 atoms whose images lie 14.4 Å apart, and corrected them likewise. That changed their energies by +0.24 eV at +1, +0.19 eV at 0, +0.20 eV at −1, +0.08 eV at −2, +0.15 eV at −3 and +0.43 eV at −4. DD-RSH-CAM wasn't run in that cell, and its energies at those charges are given the same changes. A still larger cell might move a level by up to as much again, either way.", "As the Fermi level rises through the gap, the defect's charge goes from 0 to −1, then −2. (0/−1) lies 0.60 eV above the valence-band top and 0.92 eV below the conduction-band bottom. (−1/−2) lies 1.10 eV above the valence-band top and 0.42 eV below the conduction-band bottom. No positive state was found to be stable in the gap (though the crossing (+1/0) lies only 0.05 eV inside the valence band).", "Counting from the valence-band top, the study from r²SCAN+rVV10's energies, in HSE06's gap of 1.5 eV, has (+1/0) at 0.05 eV; (0/−1) at 0.68 eV; (−1/−2) at 1.06 eV. That puts (+1/0) 1.45 eV, (0/−1) 0.82 eV and (−1/−2) 0.44 eV below HSE06's conduction-band bottom.", "At a charge of −2, with three unpaired electrons and 72% of the atoms' spin on one Cu and four W, it has 5 Se at 2.39 to 2.67 Å, where W had 6 Se at 2.51 Å (of which 1 Se is now 3.16 Å away), and lies 0.5 Å off the site. At a charge of −1, with two unpaired electrons and 64% of the atoms' spin on one Cu and two W, it has 5 Se at 2.41 to 2.58 Å, where W had 6 Se at 2.51 Å (of which 1 Se is now 3.30 Å away), and lies 0.6 Å off the site. At a charge of 0, with one unpaired electron and 46% of the atoms' spin on one Cu, it has 5 Se at 2.42 to 2.54 Å, where W had 6 Se at 2.51 Å (of which 1 Se is now 3.27 Å away), and lies 0.6 Å off the site.", "The defect's own relaxation in DD-RSH-CAM gained 0.08 eV at +1, 0.06 eV at 0, 0.07 eV at −1, 0.09 eV at −2, 0.09 eV at −3 and 0.19 eV at −4.", "At a charge of 0 the defect can capture an electron from the conduction-band bottom, which frees 0.92 eV. The atoms then move, by 1.5 amu^½ Å in mass-weighted distance, and give 0.05 eV to phonons, so the emission peaks at 0.86 eV. They relax too little within the cell for the phonons' energy to be told from noise, but by a classical estimate the band is 0.12 eV wide at half its height at 300 K. As it came, that energy is 20 meV, for a Huang–Rhys factor of 2.6, which is only for information. The two states' parabolas cross 3.5 eV up, which is the classical barrier to capture without light. Any error in DD-RSH-CAM's gap passes into these energies. This isn't the light of a transition within Cu's own d or f shells, which wasn't calculated. With so little relaxation the barrier can't be told from noise either. This hybrid's light wasn't checked against measurement.", "In r²SCAN another spin lay about as low at a charge of 0, −1 and −2. The hybrid may not have been run with that spin, so such a charge may be more stable than it seems here.", "The functionals r²SCAN+rVV10, HSE06 and DD-RSH-CAM agree that this defect can turn negative (an acceptor level), but not on whether it can also turn positive (a donor level): in r²SCAN+rVV10 and HSE06 it is stable at a charge of +1, 0, −1 and −2; in DD-RSH-CAM at 0, −1 and −2. A level counts here however deep it is, and needn't dope the crystal. Of the levels that can be compared, (0/−1) differs most: r²SCAN+rVV10, HSE06 and DD-RSH-CAM put it 45%, 45% and 39% of the way up their gaps, and differ by 6% of the gap. These results aren't independent: each hybrid starts from r²SCAN+rVV10's structures and spins and tries no other charge, and r²SCAN+rVV10 takes HSE06's band edges.", "Across a series of dopants on W's site in this crystal, r²SCAN+rVV10, HSE06 and DD-RSH-CAM mostly agree on the trend of the levels that all three give as values. Among 15 dopants, 109 pairs of those levels have the same charges and lie at least 5% of the gap apart in some functional, and all three put 108 of these pairs in the same order. That leaves out any level that one of them doesn't settle, on which they may agree less. On whether a dopant can turn positive, negative, both or neither anywhere in the gap, they agree for 13 of the 15 whose stable charges all three give."]}, "run_times": {"this_property": ["Our DFT code, r²SCAN DFPT permittivity and Born charges with their ground state (6 atoms, 128 k-points, further k-points of its own for the field's response): 41 s on 4 vCPUs (Intel Xeon).", "Our DFT code, RPA@r²SCAN dielectric matrix at one q-point with its ground state (6 atoms, 9 k-points, 1,113 empty bands, 150 eV screening cutoff): 21 s on 16 vCPUs (Intel Xeon).", "Our DFT code, DD-RSH-CAM single point (6 atoms, 128 k-points): 33 s on 16 vCPUs (Intel Xeon).", "Our DFT code, DD-RSH-CAM's screened stand-in single point with band energies (6 atoms, 128 k-points, bands at 3 k-points): 23 s on 16 vCPUs (AMD EPYC).", "Our DFT code, r²SCAN single point, 2 runs (6 atoms): 4 s (363 k-points) and 6 s (98 k-points) on 4 vCPUs.", "Our DFT code, r²SCAN single point with band energies, 3 runs (6 atoms): from 4 s (98 k-points, bands at 27 k-points) to 15 s (243 k-points, bands at 4 k-points) on 4 vCPUs, summing to 28 s.", "Our DFT code, HSE06 single point with band energies (6 atoms, 128 k-points, bands at 3 k-points): 21 s on 16 vCPUs (AMD EPYC).", "Our DFT code, r²SCAN DFPT Γ-point phonons, permittivity and Born charges with their ground state (6 atoms, 128 k-points, further k-points of its own for the field's response): 44 s on 4 vCPUs (AMD EPYC 9R45).", "pydefect, finite-size charge corrections, 48 runs: 1 to 3 s each on 4 vCPUs (AMD EPYC), summing to 2.0 min.", "Its runs, timed or not, include those on the perfect crystal, and the semilocal search for the defect's structures."]}}